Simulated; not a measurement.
{"formula": "Na8As2Se", "space_group": "C2/m", "property": "spin–orbit splittings at the band edges", "method": {"name": "r²SCAN with spin–orbit coupling", "program": "dft", "known_error": "In our tests on 11 semiconductors with no atom heavier than tellurium, r²SCAN's split-off energies were typically 5% under the measured ones (in Carrier and Wei, arXiv:cond-mat/0403409), while its gaps are usually too narrow, and its spin splittings have had only one test against measurement (Sakano et al., arXiv:1205.3005)."}, "notes": ["The bands, and so the gap, were made self-consistent with spin–orbit coupling, with no atom moved.", "The crystal has an inversion, which with time reversal keeps every level twofold, so no band's spins are split.", "Coordinates of k are in the reciprocal axes of the conventional cell."], "caution": "The crystal's structure or ground state is in some doubt; see the notes after the results.", "structure": {"cell": {"a": 17.095, "b": 4.902, "c": 6.898, "beta": 113.21}, "sites": [["Na", "4i", 0.1038, 0, 0.4379], ["Na", "4i", 0.1668, 0, 0.9439], ["Na", "4i", 0.2892, 0, 0.7003], ["Na", "4i", 0.4847, 0, 0.2357], ["As", "4i", 0.3317, 0, 0.3266], ["Se", "2a", 0, 0, 0]], "relaxed_in": "r²SCAN+rVV10", "starting_structure": "a calculated one from the Alexandria database"}, "values": {"r²SCAN_gap_without_the_coupling_eV": 0.71, "r²SCAN_gap_with_the_coupling_eV": 0.7, "valence_top_at": "zone-boundary point k = (1, 0, 0)", "conduction_bottom_at": "Γ", "valence_spin_splitting_meV": 0, "valence_spin_splitting_coefficient_α_eV_Å": 0, "conduction_spin_splitting_meV": 0, "conduction_spin_splitting_coefficient_α_eV_Å": 0}, "ground_state": {"method": "r²SCAN+rVV10", "program": "dft", "energy_above_hull_meV_per_atom": 27, "magnetic_order": "none"}, "notes_on_the_results": {"notes": ["Without the coupling, neither edge is a threefold level that lies clear of the other bands, so no split-off energy is given.", "The remaining notes are on the crystal's structure and ground state.", "At its size, the gap in r²SCAN+rVV10 is typically 20 to 40% too narrow, by our tests, and can be under half the real one."]}, "run_times": {"this_property": ["r²SCAN single point, 2 runs (11 atoms): 5 s (48 k-points) and 27 s (160 k-points) on 4 vCPUs.", "r²SCAN single point with band energies (11 atoms, 96 k-points, bands at 157 k-points): 9 s on 16 vCPUs (Intel Xeon).", "r²SCAN single point with band energies (11 atoms, 96 k-points, bands at 10 k-points): 7 s on 4 vCPUs (AMD EPYC).", "r²SCAN+SOC single point with band energies (11 atoms, 64 k-points, with a search for the band edges over many further k-points): 22 s on 16 vCPUs (Intel Xeon).", "Together these used 11 vCPU-minutes."]}}